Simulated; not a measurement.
{"formula": "CuCr2O5", "space_group": "C2/c", "property": "relaxed structure and formation energy", "method": {"name": "r²SCAN+U (U = 3 eV on Cu and 1 eV on Cr)", "program": "dft", "known_error": "On oxides, oxysalts and halides of mono- and divalent Cu in our tests, each left out of the fit of its elements' energies, it missed measured formation enthalpies by 0.02 eV per atom on average. Its competing phases and elements may have used any of our builds. Put on one zero, their energies agreed within 0.13 meV per atom in nine of ten, but about one magnetic run in fifty ended in another state."}, "notes": ["The hull is built from a list of measured and predicted phases of these elements, in the same method. Most of those were relaxed by a learned potential and then loosely by DFT, which in a few left the potential's cell as it was.", "The energies of the metals with a U, and of O₂, F₂ and Cl₂, each have a shift that is fitted to measured formation enthalpies.", "A label such as O1 counts that element's sites, in the structure's order.", "The formation energy is relative to Cu's fitted energy, Cr's fitted energy and O₂'s fitted energy.", "Our list of phases has no other structure of this formula, so none was compared.", "In our tests on ten oxides and oxychlorides of divalent Cu, the gap in r²SCAN with a U missed measured ones by 0.4 eV on average, and was from 1.0 too narrow to 0.4 too wide.", "r²SCAN+U can choose the wrong magnetic order, or give one to a crystal that really has none."], "caution": "Some of these results are doubtful; see the notes after them.", "structure": {"cell": {"a": 10.276, "b": 4.888, "c": 6.99, "beta": 115.53}, "sites": [["Cu", "4a", 0, 0, 0], ["Cr", "8f", 0.1865, 0.4989, 0.3739], ["O", "4e", 0, 0.3946, 0.25], ["O", "8f", 0.1351, 0.1574, 0.9379], ["O", "8f", 0.1961, 0.3076, 0.6304]], "relaxed_in": "r²SCAN+U (U = 3 eV on Cu and 1 eV on Cr)", "before_relaxation": {"source": "a calculated one from the Open Quantum Materials Database", "space_group": "C2/c", "cell": {"a": 10.295, "b": 4.891, "c": 7.048, "beta": 115.36}, "sites": [["Cu", "4a", 0, 0, 0], ["Cr", "8f", 0.1869, 0.4972, 0.3738], ["O", "4e", 0, 0.3813, 0.25], ["O", "8f", 0.1339, 0.1559, 0.9359], ["O", "8f", 0.1934, 0.3075, 0.6292]]}}, "values": {"formation_energy_eV_per_atom": -1.637, "energy_above_hull_meV_per_atom": 124, "band_gap_eV": 0.17, "gap_is_direct": false, "least_direct_gap_eV": 0.22, "density_g_per_cm3": 5.19, "volume_Å3_per_atom": 9.9, "magnetic_order": "ferrimagnetic", "kind_of_order_is_decided_in_this_method": true, "net_moment_μB_per_formula_unit": 3.0, "dimensions_of_bonding": 3, "is_polar": false, "nearest_neighbours_Å": {"Cr–O": 1.8, "Cu–O": 1.8}, "neighbours": {"Cu": "6 O (2 at 1.80, 2 at 2.36 and 2 at 2.60 Å, the nearest two 180° apart) [2 more O at 2.87 Å]", "Cr": "6 O at 1.80 to 1.99 Å [CrO₆ octahedron, uneven bonds, angles 76 to 108°]", "O1": "2 Cr at 1.80 Å (147° apart) and 2 Cu at 2.60 Å", "O2": "1 Cu at 1.80 Å and 2 Cr at 1.87 and 1.90 Å", "O3": "3 Cr (1 at 1.93 and 2 at 1.99 Å) and 1 Cu at 2.36 Å"}, "shortest_distances_of_other_pairs_Å": {"Cu–Cr": 2.95, "Cr–Cr": 2.96, "Cu–Cu": 3.5}, "lowest_mixture_of_other_formulas": [{"formula": "CrO2", "space_group": "P4_2/mnm", "share_of_atoms": 0.75, "formation_energy_eV_per_atom": -2.077, "structure_is_from": "the Materials Project"}, {"formula": "CuO", "space_group": "C2/c", "share_of_atoms": 0.25, "formation_energy_eV_per_atom": -0.813, "structure_is_from": "the Materials Project"}], "energy_above_that_mixture_meV_per_atom": 124}, "notes_on_the_results": {"notes": ["DFT reaches this structure both by itself and after a learned potential has taken the relaxation's first steps. No distortion of lower symmetry was looked for, except any that an order of spins or orbitals brings, so the crystal may be unstable against one.", "Through its 6 O, Cu shares edges with 4 Cr, and corners with 2 Cu (Cu–O–Cu 84°) and 6 Cr. Through its 6 O, Cr shares edges with 2 Cu and 2 Cr, and corners with 3 Cu and 5 Cr (Cr–O–Cr 123 to 147°).", "Occupations of the d shells' natural orbitals, out of 1 for each spin, with U = 1 eV on Cr and 3 eV on Cu: Cu, majority 1.00 × 2, 0.99 × 2, 0.97 and minority 1.00, 0.99 × 2, 0.98, 0.42; Cr, majority 0.95, 0.87, 0.60, 0.41, 0.38 and minority 0.32, 0.29, 0.16, 0.14, 0.12.", "The electrons with a U may settle in several states, and this is the lowest that a search found in this cell.", "The band gap is indirect, from a point near k = (0.75, 0.01, −0.01) to the zone-boundary point k = (1, 0, 0). At their nearest, the two edges' k-points lie 0.17 Å⁻¹ apart. Both edges of the gap belong to the majority spin. The least direct gap within one spin lies at the zone-boundary point k = (1, 0, 0). Here k is in the reciprocal axes of the conventional cell."]}, "run_times": {"relaxation_and_ground_state": ["The learned potential PET-OMat, first guess at the structure, which DFT may not use (16 atoms): 12 s on 4 vCPUs (AMD EPYC).", "r²SCAN+U single point, 22 runs (16 atoms): from 9 s (36 k-points, spin-polarised, light settings) to 27 s (72 k-points, spin-polarised, light settings) on 4 vCPUs (AMD EPYC), summing to 6.3 min.", "r²SCAN+U single point, 32 runs (spin-polarised): from 8 s (16 atoms, 72 k-points, light settings) to 87 s (32 atoms, 140 k-points) on 16 vCPUs (AMD EPYC), summing to 8.8 min.", "r²SCAN+U search for the lowest filling of the orbitals, 3 runs (16 atoms, 18 k-points, spin-polarised, light settings): 11 s to 2.5 min each on 4 vCPUs (AMD EPYC), summing to 3.2 min.", "r²SCAN+U relaxation, 4 runs (spin-polarised): from 11 s (16 atoms, 60 k-points, 5 steps) to 71 s (32 atoms, 60 k-points, 7 steps) on 16 vCPUs (AMD EPYC), summing to 2.4 min.", "r²SCAN+U single point with band energies, 3 runs (16 atoms, 240 k-points, spin-polarised): from 17 s (bands at 31 k-points) to 32 s (bands at 224 k-points) on 16 vCPUs (AMD EPYC), summing to 75 s.", "Together these used 3.9 vCPU-hours."]}}